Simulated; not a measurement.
{"formula": "Ag2Zn3Ga3", "space_group": "C2/m", "property": "Bader charges", "method": {"name": "r²SCAN, with Bader's analysis of the density", "program": "our DFT code", "known_error": "In our tests on over 100 crystals, our DFT code's and VASP's mean charges of an element differed by 0.01 e in the median, and by about 0.3 e at most, in perchlorates, where our DFT code's match a calculation with all the electrons."}, "notes": ["Sites are numbered by element in the order of the structure's list, and are given only where an element's atoms differ by 0.05 e or more.", "A Bader charge is not an oxidation state: in a salt it's usually smaller, and in an alloy it also counts how the atoms share the space.", "Our own script averages the atoms' charges, and gives any maximum of the density on a bond between two like atoms of a non-metal or metalloid to those atoms.", "Electrons between the atoms, as in an electride, count as an atom's unless the density has a maximum there."], "structure": {"cell": {"a": 11.684, "b": 4.741, "c": 5.309, "beta": 116.03}, "sites": [["Ag", "4i", 0.2482, 0, 0.1958], ["Zn", "2a", 0, 0, 0], ["Zn", "4i", 0.1217, 0, 0.5868], ["Ga", "2d", 0, 0.5, 0.5], ["Ga", "4i", 0.3752, 0, 0.8385]], "relaxed_in": "r²SCAN", "starting_structure": "a calculated one from the Alexandria database"}, "values": {"mean_charges_e": {"Ag": -0.28, "Zn": 0.15, "Ga": 0.04}, "charges_of_unlike_sites_e": {"Ga1": 0.0, "Ga2": 0.06}, "mean_basin_volumes_Å3": {"Ag": 18.7, "Zn": 14.9, "Ga": 16.7}}, "ground_state": {"method": "r²SCAN", "program": "our DFT code", "energy_above_hull_meV_per_atom": 92, "magnetic_order": "none"}, "run_times": {"this_property": ["Our DFT code, r²SCAN single point with Bader charges (8 atoms, 768 k-points): 12 s on 16 vCPUs (AMD EPYC)."]}}